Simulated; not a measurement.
{"formula": "PbTcO4I", "space_group": "C2/m", "property": "effective masses", "method": {"name": "r²SCAN+rVV10 without spin–orbit coupling or phonons, as the bare bands' conductivity masses, averaged over each edge's carriers at 300 K", "program": "The DFT code and BoltzTraP2 26.3.1"}, "notes": ["A carrier's mass is the harmonic mean over directions.", "The distance to the next band is the least at one k-point, among the states within 0.1 eV of the edge.", "Spin–orbit coupling on its heavy atoms can change the masses markedly.", "Values are capped at 50 mₑ. A heavier mass is only rough, and the interpolation's noise can make it far too light.", "Coordinates of k are in the reciprocal axes of the conventional cell.", "The remaining notes are on the crystal's structure and ground state.", "The gap in r²SCAN+rVV10 is typically 20 to 30% too narrow, by our tests."], "caution": "Some of these results are doubtful; see the notes after them.", "structure": {"cell": {"a": 11.31, "b": 7.705, "c": 7.585, "beta": 107.33}, "sites": [["Pb", "4i", 0.2165, 0, 0.1386], ["Tc", "4i", 0.3651, 0, 0.7468], ["O", "4i", 0.2975, 0, 0.5131], ["O", "4i", 0.4784, 0, 0.2073], ["O", "8j", 0.1804, 0.3204, 0.1531], ["I", "4i", 0.0235, 0, 0.7499]], "relaxed_in": "r²SCAN+rVV10", "starting_structure": "a calculated one from the Alexandria database"}, "values": {"electron_mass_mₑ": 3.8, "electron_masses_by_direction_mₑ": {"at 12° from a": 2.2, "along b": 4.3, "at 12° from the normal to the ab plane": 9.5}, "electron_density_of_states_mass_mₑ": 5.4, "effective_density_of_conduction_states_at_300_K_per_cm3": 3.2e+20, "conduction_bottom_at": "near k = (0.85, 0, 0.3)", "distance_to_the_next_conduction_band_eV": 0.07, "hole_mass_mₑ": 1.0, "hole_masses_by_direction_mₑ": {"along c": 0.34, "normal to the bc plane": 24, "along b": "over 50"}, "hole_density_of_states_mass_mₑ": 5.0, "effective_density_of_valence_states_at_300_K_per_cm3": 2.8e+20, "valence_top_at": "near k = (0, 0.33, 0)", "distance_to_the_next_valence_band_eV": 0.48}, "ground_state": {"method": "r²SCAN+rVV10", "program": "dft", "energy_above_hull_meV_per_atom": 44, "magnetic_order": "none"}, "notes_on_the_results": {"notes": ["Holes, whose edge lies at a point near k = (0, 0.33, 0): 0.34 mₑ along c, 23.9 normal to the bc plane and 53 along b, with a harmonic mean of 1.00. Their density-of-states mass, with all bands and valleys, is 5.01 mₑ. At the edge's own wavevector, the next band lies 0.66 eV lower. Among the states within 0.1 eV of the edge, that vertical distance falls to about 0.48 eV.", "The remaining notes are on the crystal's structure and ground state.", "The crystal's strongest bonds, judged by their lengths, formed layers before its relaxation, and now form a three-dimensional network."], "on_the_method": {"known_error": "We have no test on bands as narrow as its electrons', whose masses depend strongly on the functional, and whose real carriers often hop as small polarons, while in our tests the holes' masses of nine semiconductors were 13% off HSE06's."}}, "run_times": {"this_property": ["r²SCAN+rVV10 single point with band energies, 6 runs (14 atoms, 30 k-points): from 8 s (bands at 55 k-points) to 59 s (bands at 320 k-points) on 16 vCPUs (Intel Xeon), summing to 3.2 min.", "r²SCAN+rVV10 single point with band energies (14 atoms, 30 k-points, bands at 2 k-points): 11 s on 4 vCPUs (Intel Xeon).", "BoltzTraP2, band interpolation and Boltzmann transport (14 atoms, 5 bands, 758 irreducible k-points): 47 s on 4 vCPUs (AMD EPYC).", "Together these used 55 vCPU-minutes."]}}